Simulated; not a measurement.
{"material": "TiAl(101) on Sc₂O₃(110) (bixbyite structure)", "family": "metal films on oxides and halides", "design": {"metal": "TiAl(101)", "substrate": "Sc2O3(110)"}, "interface": "TiAl(101) on Sc₂O₃(110) (bixbyite structure)", "metal_structure": "L1₀", "model": "A clean film on a clean face, at 0 K. It is strained to a common cell with at least six of its atoms to a layer, and never to a smaller one or a multiple of that, even where the two lattices match, so it usually meets the face at many different sites. The work of adhesion is the work to part them, or twice the metal's surface energy if that is less. The contact angle follows from it by the Young–Dupré equation.", "method": "r²SCAN+rVV10 with PAW at 450 eV, in the DFT code. The learned potential PET-MAD searched for the face's reconstruction and the film's placing, and DFT relaxed the lowest that it found, with the ceramic's lower half held and the film's outer layers rigid. There is no dipole correction. Each material's crystal and surface energy, and an insulator's band edges, were calculated once beforehand, and aren't among this design's timed runs.", "check_against_measurements": {"summary": "The work of adhesion was compared with published wetting, mostly read at second hand (Harding 1970, Ogino 1973, Li 1992, Gladkikh 2015, and others). Nearly all is of liquid drops, whose works were divided by 0.78, the median ratio of the liquids' measured tensions to the calculated surface energies. On 46 pairs, changes were 0.73 J/m² off, against 0.84 for predicting none, but changes of substrate alone were no better than predicting none, and Fe, Co and Ni on silica came out about 1 J/m² too low. So the least change is supported only for a change of metal. A single contact angle, fitted to all pairs, does better, at 0.60. Pairs that reacted in the laboratory were left out, though some are allowed here, such as Ti on MgO. The angle was not scored, and the height and the barrier are unchecked. Three pairs that were found later, on Y₂O₃ and BaTiO₃, were missed by 0.4 to 0.6 J/m², and leave those figures nearly as they are. Only 16 of the listed crystals were compared, so the rest are unchecked, as are films of Sb, Bi and compounds.", "properties": {"work of adhesion": {"bar": "missed, with an error in a change of 0.73 J/m² where at most 0.45 was allowed, and 73% of signs right where 80% were needed", "least_change_taken_as_resolved": "0.8 J/m²"}}, "failed": {"a work of adhesion's change between two substrates": "an error in a change of 0.68 J/m², against a bar of 0.45 and 0.60 for predicting no change"}}, "warnings": ["The film is perfectly ordered, and none of its elements is let gather at a face. Its contact angle is only formal."], "caution": "Some of these results are doubtful; see the notes after them.", "work_of_adhesion_J_per_m2": 1.62, "work_to_part_J_per_m2": 1.62, "work_to_part_before_sides_relax_J_per_m2": 3.36, "work_to_part_by_PET_MAD_J_per_m2": 1.34, "given_back_as_sides_relax_J_per_m2": {"film": 0.42, "ceramic": 1.32}, "contact_angle_degrees": 102, "metal_surface_energy_J_per_m2": 2.05, "ceramic_surface_energy_mean_of_both_faces_J_per_m2": 1.65, "first_layer_above_highest_ceramic_atom_angstrom": 1.27, "first_layer_to_nearest_ceramic_atom": {"Al–Sc": {"least_angstrom": 2.76, "mean_angstrom": 2.92, "film_atoms": 10, "film_atoms_near_the_least": 10, "near_means_within_angstrom": 0.35}, "Al–O": {"least_angstrom": 1.98, "mean_angstrom": 2.9, "film_atoms": 10, "film_atoms_near_the_least": 3, "near_means_within_angstrom": 0.35}, "Ti–Sc": {"least_angstrom": 3.16, "mean_angstrom": 3.29, "film_atoms": 10, "film_atoms_near_the_least": 10, "near_means_within_angstrom": 0.35}, "Ti–O": {"least_angstrom": 1.92, "mean_angstrom": 2.37, "film_atoms": 10, "film_atoms_near_the_least": 8, "near_means_within_angstrom": 0.35}}, "in_the_top_angstrom_of_a_cell_of_the_bare_face": "6 O and 4 Sc", "area_angstrom2": 136.2, "film_principal_strains": [-0.0053, -0.0109], "angle_as_laid_between_film_shortest_in_plane_bond_and_face_shortest_repeat_degrees": 35.3, "k_mesh": [3, 2, 1], "electron_barrier_with_HSE06_edges_eV": 1.17, "ceramic_HSE06_gap_on_its_mesh_eV": 5.7, "barrier_range_over_the_middle_atoms_eV": 0.42, "barrier_definition": "The bulk's HSE06 conduction edge, lined up on the electrostatic potential at the slab's middle atoms, less the slab's r²SCAN+rVV10 Fermi level. The range is the span of those atoms' line-ups. That span is between single sites of a thin, relaxed slab, and isn't the mean's error. In 173 test designs the innermost atoms alone moved the mean by at most about 0.25 eV.", "bulk_HSE06_and_r2SCAN_edges_seconds_on_16_CPUs": 738, "crystals": ["TiAl is indexed in P4/mmm, with a = 2.806 Å, c = 4.057 Å, as DFT relaxed it. It started from the Materials Project's entry mp-1953, which PET-MAD relaxed first."], "structure_relaxed_by_PET_MAD": {"cell_angstrom": [[5.666, 8.012, 0.0], [-11.331, 8.012, 0.0], [0.0, 0.0, 32.899]], "elements": ["Sc", "Sc", "O", "O", "O", "O", "O", "O", "Sc", "Sc", "Sc", "Sc", "O", "O", "O", "O", "O", "O", "Sc", "Sc", "O", "O", "Sc", "Sc", "O", "O", "O", "O", "Sc", "Sc", "Sc", "Sc", "O", "O", "O", "O", "Sc", "Sc", "O", "O", "Sc", "Sc", "O", "O", "O", "O", "O", "O", "Sc", "Sc", "Sc", "Sc", "O", "O", "O", "O", "O", "O", "Sc", "Sc", "O", "O", "Sc", "Sc", "O", "O", "O", "O", "Sc", "Sc", "Sc", "Sc", "O", "O", "O", "O", "Sc", "Sc", "O", "O", "Sc", "Sc", "O", "O", "O", "O", "O", "O", "Sc", "Sc", "Sc", "Sc", "O", "O", "O", "O", "O", "O", "Sc", "Sc", "O", "O", "Sc", "Sc", "O", "O", "O", "O", "Sc", "Sc", "Sc", "Sc", "O", "O", "O", "O", "Sc", "Sc", "O", "O", "Sc", "Sc", "O", "O", "O", "O", "O", "O", "Sc", "Sc", "Sc", "Sc", "O", "O", "O", "O", "O", "O", "Sc", "Sc", "O", "O", "Sc", "Sc", "O", "O", "O", "O", "Sc", "Sc", "Sc", "Sc", "O", "O", "O", "O", "Sc", "Sc", "O", "O", "Ti", "Ti", "Ti", "Ti", "Ti", "Ti", "Ti", "Ti", "Ti", "Ti", "Al", "Al", "Al", "Al", "Al", "Al", "Al", "Al", "Al", "Al", "Ti", "Ti", "Ti", "Ti", "Ti", "Ti", "Ti", "Ti", "Ti", "Ti", "Al", "Al", "Al", "Al", "Al", "Al", "Al", "Al", "Al", "Al", "Ti", "Ti", "Ti", "Ti", "Ti", "Ti", "Ti", "Ti", "Ti", "Ti", "Al", "Al", "Al", "Al", "Al", "Al", "Al", "Al", "Al", "Al", "Ti", "Ti", "Ti", "Ti", "Ti", "Ti", "Ti", "Ti", "Ti", "Ti", "Al", "Al", "Al", "Al", "Al", "Al", "Al", "Al", "Al", "Al"], "positions_angstrom": [[1.056, 5.086, 5.617], [-1.777, 13.098, 5.617], [-5.975, 9.213, 5.5], [2.523, 9.213, 5.5], [-6.553, 14.744, 5.508], [-3.72, 6.732, 5.508], [0.433, 7.026, 5.58], [-8.065, 7.026, 5.58], [-7.3, 10.674, 5.794], [1.199, 10.674, 5.794], [-1.653, 6.725, 5.796], [-4.486, 14.737, 5.796], [-10.475, 8.684, 5.874], [-1.977, 8.684, 5.874], [-0.839, 4.728, 5.83], [-3.671, 12.741, 5.83], [2.112, 3.327, 5.669], [-0.72, 11.339, 5.669], [-4.054, 8.734, 5.96], [4.444, 8.734, 5.96], [-6.486, 11.991, 7.0], [-3.653, 3.979, 7.0], [1.596, 7.855, 7.01], [-6.903, 7.855, 7.01], [2.138, 5.746, 7.156], [-6.36, 5.746, 7.156], [-0.69, 2.316, 7.304], [-3.523, 10.328, 7.304], [-7.094, 13.99, 7.326], [-4.261, 5.977, 7.326], [1.361, 2.012, 7.245], [-1.472, 10.024, 7.245], [-7.857, 9.677, 7.42], [0.641, 9.677, 7.42], [-2.196, 6.198, 7.683], [-5.028, 14.211, 7.683], [-4.458, 12.124, 7.621], [-1.625, 4.112, 7.621], [3.655, 7.965, 7.674], [-4.843, 7.965, 7.674], [-7.31, 11.16, 8.888], [1.189, 11.16, 8.888], [-10.514, 8.743, 8.933], [-2.015, 8.743, 8.933], [0.821, 7.304, 8.915], [-7.677, 7.304, 8.915], [1.894, 3.238, 8.996], [-0.939, 11.25, 8.996], [1.614, 5.288, 9.134], [-6.884, 5.288, 9.134], [-4.035, 9.291, 9.107], [-1.202, 1.279, 9.107], [-0.41, 4.862, 9.195], [-3.242, 12.874, 9.195], [-7.555, 13.186, 9.267], [-4.722, 5.174, 9.267], [-5.269, 11.015, 9.269], [-2.437, 3.002, 9.269], [-1.206, 6.878, 9.362], [-9.705, 6.878, 9.362], [-4.995, 8.108, 10.507], [3.503, 8.108, 10.507], [-9.721, 9.876, 10.559], [-1.223, 9.876, 10.559], [-7.57, 10.054, 10.587], [0.928, 10.054, 10.587], [-5.253, 13.876, 10.77], [-2.42, 5.863, 10.77], [-7.082, 8.01, 10.808], [1.416, 8.01, 10.808], [-1.422, 4.009, 10.836], [-4.255, 12.021, 10.836], [-0.412, 2.149, 10.91], [-3.245, 10.161, 10.91], [1.897, 5.97, 11.083], [-6.601, 5.97, 11.083], [4.046, 6.153, 11.085], [-4.452, 6.153, 11.085], [-0.669, 7.912, 11.157], [-9.168, 7.912, 11.157], [-4.438, 9.163, 12.306], [-1.624, 1.142, 12.274], [-0.43, 4.991, 12.446], [-3.238, 13.023, 12.458], [1.892, 2.813, 12.428], [-0.932, 10.837, 12.441], [-5.24, 11.152, 12.517], [-2.42, 3.138, 12.52], [-1.615, 6.733, 12.548], [-4.457, 14.747, 12.547], [-7.27, 10.74, 12.534], [1.216, 10.736, 12.533], [-7.571, 12.791, 12.695], [-4.728, 4.781, 12.71], [-6.48, 8.742, 12.729], [2.015, 8.731, 12.74], [4.822, 7.292, 12.778], [-3.641, 7.289, 12.767], [1.616, 4.86, 12.778], [-6.87, 4.879, 12.826], [-9.332, 8.053, 14.016], [-0.778, 7.983, 14.043], [-1.232, 3.886, 14.056], [-4.03, 11.892, 14.062], [-3.476, 9.802, 14.075], [-0.69, 1.789, 14.049], [2.145, 6.308, 14.254], [-6.301, 6.342, 14.294], [-9.893, 10.033, 14.283], [-1.411, 10.019, 14.29], [4.24, 6.002, 14.316], [-4.227, 6.026, 14.311], [-5.028, 13.696, 14.378], [-2.172, 5.659, 14.407], [-7.813, 10.305, 14.539], [0.709, 10.248, 14.55], [-7.273, 8.19, 14.513], [1.224, 8.126, 14.528], [0.795, 3.999, 14.61], [-1.979, 12.023, 14.717], [-1.609, 7.132, 15.828], [-4.48, 15.162, 15.781], [-7.752, 12.842, 16.14], [-4.753, 4.756, 16.096], [-4.775, 11.306, 15.928], [-1.958, 3.176, 16.14], [4.704, 7.215, 16.0], [-3.757, 7.288, 15.978], [-4.018, 9.328, 16.054], [-1.253, 1.204, 15.865], [1.554, 5.217, 15.991], [-6.844, 5.349, 16.081], [-6.064, 8.924, 16.113], [2.408, 8.816, 16.17], [-10.563, 9.228, 16.272], [-1.872, 9.218, 16.213], [0.467, 6.968, 16.351], [-8.106, 7.05, 16.191], [-6.851, 10.931, 16.27], [1.625, 10.838, 16.211], [0.723, 4.066, 17.402], [-1.975, 12.246, 17.692], [-6.688, 13.866, 17.654], [-4.003, 6.022, 17.58], [-2.009, 5.87, 17.356], [-4.76, 13.932, 17.356], [-8.134, 9.934, 17.425], [0.503, 9.974, 17.595], [-1.242, 4.133, 17.856], [-4.106, 12.093, 17.753], [-7.209, 8.153, 17.644], [1.315, 8.121, 17.811], [2.151, 6.437, 19.033], [-6.077, 6.391, 17.803], [-3.678, 9.975, 18.087], [-0.598, 2.361, 19.112], [1.342, 2.248, 17.928], [-1.466, 10.253, 17.923], [-6.2, 11.816, 18.173], [-3.006, 3.982, 19.138], [-3.346, 15.202, 20.45], [-0.601, 19.427, 20.021], [-5.709, 16.874, 20.449], [-2.918, 20.948, 20.387], [-7.996, 18.452, 20.361], [-5.147, 22.441, 20.448], [-10.282, 20.132, 20.376], [-7.402, 24.068, 20.529], [-12.518, 21.477, 19.325], [-9.593, 25.709, 19.954], [-3.696, 12.427, 20.612], [-0.904, 16.432, 20.49], [-5.976, 14.115, 20.553], [-3.106, 18.029, 20.555], [-8.262, 15.698, 20.372], [-5.411, 19.656, 20.538], [-10.582, 17.264, 20.53], [-7.728, 21.302, 20.502], [-12.795, 18.85, 20.666], [-9.996, 22.881, 20.494], [-5.386, 12.529, 22.774], [-2.56, 16.504, 22.822], [-7.661, 14.157, 22.756], [-4.81, 18.127, 22.794], [-9.907, 15.733, 22.771], [-7.079, 19.727, 22.752], [-12.176, 17.321, 22.855], [-9.339, 21.345, 22.771], [-14.474, 18.88, 22.821], [-11.663, 22.899, 22.714], [-2.824, 13.707, 22.755], [-0.01, 17.742, 22.651], [-5.087, 15.34, 22.752], [-2.247, 19.358, 22.704], [-7.366, 16.954, 22.729], [-4.516, 20.949, 22.765], [-9.627, 18.557, 22.72], [-6.778, 22.543, 22.775], [-11.89, 20.15, 22.755], [-9.103, 24.149, 22.714], [-4.453, 13.84, 25.091], [-1.62, 17.846, 25.091], [-6.719, 15.443, 25.091], [-3.886, 19.449, 25.091], [-8.985, 17.045, 25.091], [-6.152, 21.051, 25.091], [-11.251, 18.648, 25.091], [-8.418, 22.654, 25.091], [-13.518, 20.25, 25.091], [-10.685, 24.256, 25.091], [-1.903, 15.042, 25.091], [0.93, 19.048, 25.091], [-4.169, 16.644, 25.091], [-1.337, 20.651, 25.091], [-6.436, 18.247, 25.091], [-3.603, 22.253, 25.091], [-8.702, 19.849, 25.091], [-5.869, 23.856, 25.091], [-10.968, 21.452, 25.091], [-8.135, 25.458, 25.091], [-3.536, 15.137, 27.399], [-0.703, 19.143, 27.399], [-5.802, 16.739, 27.399], [-2.969, 20.745, 27.399], [-8.068, 18.342, 27.399], [-5.236, 22.348, 27.399], [-10.335, 19.944, 27.399], [-7.502, 23.95, 27.399], [-12.601, 21.547, 27.399], [-9.768, 25.553, 27.399], [-3.819, 12.332, 27.399], [-0.986, 16.339, 27.399], [-6.085, 13.935, 27.399], [-3.253, 17.941, 27.399], [-8.352, 15.537, 27.399], [-5.519, 19.544, 27.399], [-10.618, 17.14, 27.399], [-7.785, 21.146, 27.399], [-12.884, 18.742, 27.399], [-10.051, 22.748, 27.399]]}, "structure_relaxed_by_DFT": {"cell_angstrom": [[5.666, 8.012, 0.0], [-11.331, 8.012, 0.0], [0.0, 0.0, 32.899]], "elements": ["Sc", "Sc", "O", "O", "O", "O", "O", "O", "Sc", "Sc", "Sc", "Sc", "O", "O", "O", "O", "O", "O", "Sc", "Sc", "O", "O", "Sc", "Sc", "O", "O", "O", "O", "Sc", "Sc", "Sc", "Sc", "O", "O", "O", "O", "Sc", "Sc", "O", "O", "Sc", "Sc", "O", "O", "O", "O", "O", "O", "Sc", "Sc", "Sc", "Sc", "O", "O", "O", "O", "O", "O", "Sc", "Sc", "O", "O", "Sc", "Sc", "O", "O", "O", "O", "Sc", "Sc", "Sc", "Sc", "O", "O", "O", "O", "Sc", "Sc", "O", "O", "Sc", "Sc", "O", "O", "O", "O", "O", "O", "Sc", "Sc", "Sc", "Sc", "O", "O", "O", "O", "O", "O", "Sc", "Sc", "O", "O", "Sc", "Sc", "O", "O", "O", "O", "Sc", "Sc", "Sc", "Sc", "O", "O", "O", "O", "Sc", "Sc", "O", "O", "Sc", "Sc", "O", "O", "O", "O", "O", "O", "Sc", "Sc", "Sc", "Sc", "O", "O", "O", "O", "O", "O", "Sc", "Sc", "O", "O", "Sc", "Sc", "O", "O", "O", "O", "Sc", "Sc", "Sc", "Sc", "O", "O", "O", "O", "Sc", "Sc", "O", "O", "Ti", "Ti", "Ti", "Ti", "Ti", "Ti", "Ti", "Ti", "Ti", "Ti", "Al", "Al", "Al", "Al", "Al", "Al", "Al", "Al", "Al", "Al", "Ti", "Ti", "Ti", "Ti", "Ti", "Ti", "Ti", "Ti", "Ti", "Ti", "Al", "Al", "Al", "Al", "Al", "Al", "Al", "Al", "Al", "Al", "Ti", "Ti", "Ti", "Ti", "Ti", "Ti", "Ti", "Ti", "Ti", "Ti", "Al", "Al", "Al", "Al", "Al", "Al", "Al", "Al", "Al", "Al", "Ti", "Ti", "Ti", "Ti", "Ti", "Ti", "Ti", "Ti", "Ti", "Ti", "Al", "Al", "Al", "Al", "Al", "Al", "Al", "Al", "Al", "Al"], "positions_angstrom": [[1.056, 5.086, 5.617], [-1.777, 13.098, 5.617], [-5.975, 9.213, 5.5], [2.523, 9.213, 5.5], [-6.553, 14.744, 5.508], [-3.72, 6.732, 5.508], [0.433, 7.026, 5.58], [-8.065, 7.026, 5.58], [-7.3, 10.674, 5.794], [1.199, 10.674, 5.794], [-1.653, 6.725, 5.796], [-4.486, 14.737, 5.796], [-10.475, 8.684, 5.874], [-1.977, 8.684, 5.874], [-0.839, 4.728, 5.83], [-3.671, 12.741, 5.83], [2.112, 3.327, 5.669], [-0.72, 11.339, 5.669], [-4.054, 8.734, 5.96], [4.444, 8.734, 5.96], [-6.486, 11.991, 7.0], [-3.653, 3.979, 7.0], [1.596, 7.855, 7.01], [-6.903, 7.855, 7.01], [2.138, 5.746, 7.156], [-6.36, 5.746, 7.156], [-0.69, 2.316, 7.304], [-3.523, 10.328, 7.304], [-7.094, 13.99, 7.326], [-4.261, 5.977, 7.326], [1.361, 2.012, 7.245], [-1.472, 10.024, 7.245], [-7.857, 9.677, 7.42], [0.641, 9.677, 7.42], [-2.196, 6.198, 7.683], [-5.028, 14.211, 7.683], [-4.458, 12.124, 7.621], [-1.625, 4.112, 7.621], [3.655, 7.965, 7.674], [-4.843, 7.965, 7.674], [-7.31, 11.16, 8.888], [1.189, 11.16, 8.888], [-10.514, 8.743, 8.933], [-2.015, 8.743, 8.933], [0.821, 7.304, 8.915], [-7.677, 7.304, 8.915], [1.894, 3.238, 8.996], [-0.939, 11.25, 8.996], [1.614, 5.288, 9.134], [-6.884, 5.288, 9.134], [-4.035, 9.291, 9.107], [-1.202, 1.279, 9.107], [-0.41, 4.862, 9.195], [-3.242, 12.874, 9.195], [-7.555, 13.186, 9.267], [-4.722, 5.174, 9.267], [-5.269, 11.015, 9.269], [-2.437, 3.002, 9.269], [-1.206, 6.878, 9.362], [-9.705, 6.878, 9.362], [-4.995, 8.108, 10.507], [3.503, 8.108, 10.507], [-9.721, 9.876, 10.559], [-1.223, 9.876, 10.559], [-7.57, 10.054, 10.587], [0.928, 10.054, 10.587], [-5.253, 13.876, 10.77], [-2.42, 5.863, 10.77], [-7.082, 8.01, 10.808], [1.416, 8.01, 10.808], [-1.422, 4.009, 10.836], [-4.255, 12.021, 10.836], [-0.412, 2.149, 10.91], [-3.245, 10.161, 10.91], [1.897, 5.97, 11.083], [-6.601, 5.97, 11.083], [4.046, 6.153, 11.085], [-4.452, 6.153, 11.085], [-0.669, 7.912, 11.157], [-9.168, 7.912, 11.157], [-4.445, 9.161, 12.325], [-1.631, 1.14, 12.3], [-0.423, 4.985, 12.42], [-3.228, 13.02, 12.423], [1.885, 2.805, 12.409], [-0.936, 10.838, 12.412], [-5.246, 11.154, 12.491], [-2.422, 3.143, 12.503], [-1.617, 6.723, 12.571], [-4.458, 14.74, 12.57], [-7.277, 10.738, 12.552], [1.211, 10.739, 12.548], [-7.565, 12.785, 12.666], [-4.724, 4.781, 12.686], [-6.48, 8.735, 12.715], [2.016, 8.729, 12.716], [4.83, 7.29, 12.753], [-3.641, 7.287, 12.751], [1.618, 4.853, 12.79], [-6.865, 4.874, 12.84], [-9.329, 8.054, 13.988], [-0.784, 7.992, 14.003], [-1.224, 3.875, 14.076], [-4.021, 11.88, 14.065], [-3.471, 9.794, 14.048], [-0.694, 1.776, 14.05], [2.155, 6.315, 14.212], [-6.295, 6.348, 14.268], [-9.897, 10.026, 14.301], [-1.414, 10.013, 14.295], [4.246, 6.004, 14.33], [-4.22, 6.033, 14.341], [-5.017, 13.689, 14.354], [-2.162, 5.656, 14.383], [-7.819, 10.304, 14.521], [0.705, 10.253, 14.524], [-7.272, 8.192, 14.532], [1.222, 8.127, 14.534], [0.805, 4.006, 14.59], [-1.979, 12.023, 14.685], [-1.613, 7.152, 15.832], [-4.484, 15.171, 15.794], [-7.739, 12.844, 16.084], [-4.743, 4.748, 16.047], [-4.762, 11.297, 15.893], [-1.937, 3.198, 16.097], [4.708, 7.227, 15.947], [-3.757, 7.281, 15.958], [-4.013, 9.315, 16.079], [-1.242, 1.215, 15.915], [1.571, 5.244, 15.989], [-6.83, 5.362, 16.078], [-6.056, 8.92, 16.092], [2.421, 8.828, 16.109], [-10.544, 9.241, 16.243], [-1.868, 9.226, 16.185], [0.479, 6.994, 16.293], [-8.103, 7.057, 16.163], [-6.837, 10.936, 16.28], [1.64, 10.838, 16.198], [0.726, 4.075, 17.319], [-1.954, 12.261, 17.646], [-6.681, 13.852, 17.666], [-3.981, 5.953, 17.615], [-1.986, 5.875, 17.292], [-4.753, 13.92, 17.308], [-8.138, 9.922, 17.374], [0.499, 9.97, 17.527], [-1.227, 4.147, 17.849], [-4.106, 12.083, 17.752], [-7.205, 8.157, 17.648], [1.332, 8.131, 17.798], [2.144, 6.44, 18.985], [-6.069, 6.384, 17.755], [-3.652, 9.993, 18.046], [-0.582, 2.399, 19.052], [1.346, 2.272, 17.92], [-1.466, 10.242, 17.935], [-6.193, 11.827, 18.12], [-3.029, 4.026, 19.024], [-3.403, 15.218, 20.388], [-0.634, 19.422, 19.988], [-5.773, 16.864, 20.394], [-2.951, 20.92, 20.34], [-8.06, 18.421, 20.292], [-5.182, 22.407, 20.376], [-10.283, 20.101, 20.337], [-7.417, 24.062, 20.475], [-12.536, 21.441, 19.235], [-9.626, 25.733, 19.945], [-3.714, 12.442, 20.552], [-0.922, 16.428, 20.452], [-6.013, 14.11, 20.486], [-3.138, 18.013, 20.498], [-8.292, 15.667, 20.272], [-5.443, 19.634, 20.462], [-10.61, 17.255, 20.46], [-7.746, 21.296, 20.434], [-12.806, 18.851, 20.628], [-10.025, 22.879, 20.428], [-5.388, 12.539, 22.718], [-2.569, 16.501, 22.766], [-7.667, 14.164, 22.687], [-4.829, 18.129, 22.739], [-9.924, 15.732, 22.698], [-7.099, 19.73, 22.683], [-12.193, 17.33, 22.793], [-9.351, 21.36, 22.705], [-14.49, 18.888, 22.781], [-11.667, 22.899, 22.665], [-2.839, 13.719, 22.688], [-0.02, 17.738, 22.6], [-5.102, 15.344, 22.686], [-2.262, 19.351, 22.646], [-7.39, 16.956, 22.655], [-4.535, 20.942, 22.692], [-9.641, 18.547, 22.656], [-6.793, 22.544, 22.711], [-11.896, 20.152, 22.703], [-9.116, 24.155, 22.649], [-4.462, 13.845, 25.017], [-1.629, 17.851, 25.017], [-6.728, 15.447, 25.017], [-3.896, 19.453, 25.017], [-8.995, 17.05, 25.017], [-6.162, 21.056, 25.017], [-11.261, 18.652, 25.017], [-8.428, 22.658, 25.017], [-13.527, 20.255, 25.017], [-10.694, 24.261, 25.017], [-1.913, 15.047, 25.017], [0.92, 19.053, 25.017], [-4.179, 16.649, 25.017], [-1.346, 20.655, 25.017], [-6.445, 18.252, 25.017], [-3.612, 22.258, 25.017], [-8.711, 19.854, 25.017], [-5.879, 23.86, 25.017], [-10.978, 21.456, 25.017], [-8.145, 25.463, 25.017], [-3.546, 15.141, 27.325], [-0.713, 19.147, 27.325], [-5.812, 16.744, 27.325], [-2.979, 20.75, 27.325], [-8.078, 18.346, 27.325], [-5.245, 22.352, 27.325], [-10.344, 19.949, 27.325], [-7.511, 23.955, 27.325], [-12.61, 21.551, 27.325], [-9.778, 25.557, 27.325], [-3.829, 12.337, 27.325], [-0.996, 16.343, 27.325], [-6.095, 13.939, 27.325], [-3.262, 17.946, 27.325], [-8.361, 15.542, 27.325], [-5.528, 19.548, 27.325], [-10.627, 17.144, 27.325], [-7.795, 21.15, 27.325], [-12.894, 18.747, 27.325], [-10.061, 22.753, 27.325]]}, "notes_on_the_results": {"warnings": ["The first layer has been pulled out of shape. For 1 of its 10 Ti, the nearest atom of the film's other layers is 3.76 Å away, against 2.80 Å as it was laid. Parting the film just behind that layer wasn't calculated.", "The ceramic's top, from which the height is taken, is at its highest O, and 0.99 Å above the bare face's. Of the atoms in its outer 1 Å, 4 of 12 O have risen by 0.17 to 1.15 Å, 7 of 8 Sc have risen by 0.11 to 0.20 Å and 5 of 12 O have sunk by 0.15 to 0.44 Å. The rest have kept their heights within 0.1 Å."]}, "run_times": ["search of a film's placings with PET-MAD (240 atoms): 307 s on 16 vCPUs (AMD EPYC).", "r²SCAN+rVV10 relaxation of a slab, 6 runs (80 to 240 atoms): 59 to 2,527 s each on 16 vCPUs (AMD EPYC).", "r²SCAN+rVV10 levels of a slab (240 atoms): 202 s on 16 vCPUs (AMD EPYC)."]}